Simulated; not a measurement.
{"material": "LuTl3", "space_group": "Pm-3m (221)", "method": "Plane-wave PAW DFT in our DFT code, on a perfect, fully ordered crystal, which may really be disordered, or stable only at another pressure or temperature. The main method, r²SCAN, relaxed it at 0 K within its space group, and searched its primitive cell for a lower electronic or magnetic state. Its Fermi surface is in r²SCAN, PBEsol, LAK (the meta-GGA of Lebeda, Aschebrock and Kümmel), HSE06 and r²SCAN with spin–orbit coupling, all from that structure and any moments, with no further search. Spin–orbit coupling is left out unless it's named. The interpolated bands were cut into sheets at a row of energies, for a thermal mean at 295 K, and Chambers's formula was summed over the electrons' semiclassical orbits on them, without magnetic breakdown. Except in any section on phonons, the scattering isn't calculated. Every state is assumed to have either the same mean free path λ or the same relaxation time, whose size then cancels from the weak-field Hall coefficient. In r²SCAN, PBEsol, LAK, HSE06 and r²SCAN with spin–orbit coupling the sheets are the program's coarser ones, since the run with the usual ones failed. The Hall tensors for assumed scattering in r²SCAN, PBEsol, LAK, HSE06 and r²SCAN with spin–orbit coupling, at 295 K, and any bands' parts of them, come instead from further runs, in which our own code summed the weak-field limit of Chambers's formula over the sheets' triangles, with no orbits. Those sheets were cut at the usual accuracy, though in r²SCAN, PBEsol, LAK, HSE06 and r²SCAN with spin–orbit coupling without the program's optional refinement.", "definitions": "The Hall tensor R is that of E = (R B) × J, and is negative for electrons. Its mean is a third of its trace. The Hall density is 1/|eR|, from that mean, and counts the carriers only for a single round pocket. ρλ is the resistivity times an equal path, and its mean is that of the mean conductivity. The Hall mobility is the size of the mean R over the mean resistivity, so in an anisotropic metal it mixes directions. It's left out where the anisotropy is extreme, or puts it above the mobility for every choice of axes. The ballistic conductance is per area of the named plane. x lies along a, y in the plane of a and b, and z at right angles to both.", "tests": "Our tests, as shares of a Hall tensor's largest component (or of 0.5e-10 m³/C, if that is more), for assumed scattering: in the main method, finer meshes and sheets moved about 4,000 metals' tensors at 0 K by a median 0.3%, about one in 100 by over 10%, and the worst by 56%. Our own sum over the triangles stands in for the orbits where the usual sheets failed, where ρλ differs over tenfold between directions, or where the tensors at 0 and 295 K lie very far apart. In PBEsol, VASP with BoltzTraP2 repeated 131 cells of up to 8 atoms within a median 2.5% for equal paths and 5% for equal times, though a tenth were over about 20% off, and the worst 73%. The finer settings moved the mean transverse magnetoresistance at 100 T nm by a median 0.3% of itself and up to 20%, where it's over 0.001%. HSE06's k-mesh is twice as coarse as the others', and neither it nor the phonons' meshes were tested.", "lab_check": "Our Hall coefficients missed their lab check, which was fixed beforehand for equal paths. In 15 nonmagnetic compounds at room temperature, two of them silicides and none an aluminide, the main method's differed from the measured ones by a median 59%, with one sign wrong, and 5 of 14 elements' signs were wrong too. For equal times the compounds' differed by 57%, with no sign wrong. With the phonons' own scattering they differed by 39%, with no sign wrong, in the 14 that gave a value. Most of the measurements are of films or were read off figures, and three doubtful ones were left out. Other studies of three of our worst misses, which we looked for only afterwards, differ from those used by up to tenfold and lie nearer to ours, so these figures may overstate our errors up to twofold.", "series": ["The Lu–Tl system: Hall coefficients", "Crystals in Pm-3m with 3 Tl and 1 X in the primitive cell: Hall coefficients", "Crystals in Pm-3m with 1 Lu and 3 X in the primitive cell: Hall coefficients"], "doubts": ["Some of these results are doubtful; see the notes after them."], "with_the_phonons'_scattering": {"method": "The linearised Boltzmann equation was solved at 295 K, at each functional's own 0 K lattice and without spin–orbit coupling, with harmonic phonons and their couplings from density-functional perturbation theory. It leaves out thermal expansion, anharmonicity, defects and all other scattering. The mean free path is ρλ over the resistivity, averaged over three axes.", "by_method": {"r²SCAN": {"Hall_coefficient_1e-10_m3_C": -2.31, "resistivity_uohm_cm": 17.3, "mean_free_path_nm": 6.17, "Hall_mobility_cm2_V_s": 13.0, "cell_lengths_A": [4.693, 4.693, 4.693]}, "PBEsol": {"Hall_coefficient_1e-10_m3_C": -2.41, "resistivity_uohm_cm": 15.9, "mean_free_path_nm": 6.68, "Hall_mobility_cm2_V_s": 15.0, "cell_lengths_A": [4.647, 4.647, 4.647]}, "RPBE": {"Hall_coefficient_1e-10_m3_C": -1.58, "resistivity_uohm_cm": 23.3, "mean_free_path_nm": 4.5, "Hall_mobility_cm2_V_s": 6.8, "cell_lengths_A": [4.839, 4.839, 4.839]}}, "the_resistivity's_lab_check": "This method missed its lab check. At room temperature the main method differed from the measured phonon-limited resistivities of 10 compounds by a factor of 1.6 on average (7 too low). Studies of one compound can differ by 70%. It differed from 16 less certain values, most of which include defects' resistance, by a factor of 1.9 on average (15 too low)."}, "Hall_coefficient_at_295_K_for_assumed_scattering_1e-10_m3_C": {"r²SCAN": {"equal_mean_free_paths": -0.171, "equal_relaxation_times": -2.41}, "PBEsol": {"equal_mean_free_paths": -0.102, "equal_relaxation_times": -2.47}, "LAK": {"equal_mean_free_paths": -0.123, "equal_relaxation_times": -2.28}, "HSE06": {"equal_mean_free_paths": -0.275, "equal_relaxation_times": -2.33}, "r²SCAN with spin–orbit coupling": {"equal_mean_free_paths": -0.108, "equal_relaxation_times": -3.4}}, "its_mean_for_equal_paths": {"sign": "All 5 methods with a value have it negative, though they share that assumption.", "range_across_methods_1e-10_m3_C": 0.173, "as_percent_of_their_mean_size": 110.0}, "from_that_mean": {"r²SCAN": {"sign": "as of electrons", "Hall_density_1e22_per_cm3": 36.5, "Hall_density_per_atom": 9.44, "Hall_mobility_for_each_nm_of_path_cm2_V_s": 0.16}, "PBEsol": {"sign": "as of electrons", "Hall_density_1e22_per_cm3": 61.3, "Hall_density_per_atom": 15.8, "Hall_mobility_for_each_nm_of_path_cm2_V_s": 0.0962}, "LAK": {"sign": "as of electrons", "Hall_density_1e22_per_cm3": 50.9, "Hall_density_per_atom": 13.2, "Hall_mobility_for_each_nm_of_path_cm2_V_s": 0.115}, "HSE06": {"sign": "as of electrons", "Hall_density_1e22_per_cm3": 22.7, "Hall_density_per_atom": 5.86, "Hall_mobility_for_each_nm_of_path_cm2_V_s": 0.26}, "r²SCAN with spin–orbit coupling": {"sign": "as of electrons", "Hall_density_1e22_per_cm3": 58.0, "Hall_density_per_atom": 15.0, "Hall_mobility_for_each_nm_of_path_cm2_V_s": 0.0879}}, "by_band_in_r²SCAN_for_equal_paths": {"about": "The bands near the Fermi level, upwards in energy, but for those with next to no part. Two that a screw axis sticks together on a face of the zone count as one.", "bands": [{"percent_of_the_conductivity": 2.9, "part_of_the_mean_Hall_coefficient_1e-10_m3_C": 0.763}, {"percent_of_the_conductivity": 70.3, "part_of_the_mean_Hall_coefficient_1e-10_m3_C": 1.71}, {"percent_of_the_conductivity": 26.8, "part_of_the_mean_Hall_coefficient_1e-10_m3_C": -2.65}]}, "magnetoresistance": {"about": "The rise of the resistivity in a field, in % and to no finer than 0.001, for equal paths. It depends only on the field times the path. A mean is over fields and currents along x, y and z. These values have no lab check.", "transverse_mean": {"r²SCAN": {"100 T nm": 3.1, "1000 T nm": 57.0}, "PBEsol": {"100 T nm": 3.1, "1000 T nm": 60.0}, "LAK": {"100 T nm": 3.2, "1000 T nm": 59.0}, "HSE06": {"100 T nm": 3.1, "1000 T nm": 56.0}, "r²SCAN with spin–orbit coupling": {"100 T nm": 2.3, "1000 T nm": 47.0}}, "longitudinal_mean": {"r²SCAN": {"100 T nm": 1.7, "1000 T nm": 30.0}, "PBEsol": {"100 T nm": 1.8, "1000 T nm": 31.0}, "LAK": {"100 T nm": 1.8, "1000 T nm": 31.0}, "HSE06": {"100 T nm": 1.7, "1000 T nm": 30.0}, "r²SCAN with spin–orbit coupling": {"100 T nm": 1.4, "1000 T nm": 30.0}}}, "Fermi_surface": {"r²SCAN": {"rho_lambda_1e-16_ohm_m2": 10.7, "mean_speed_1e5_m_s": 10.6, "ballistic_conductance_1e15_S_m2": {"(001)": 0.69, "(110)": 0.704, "(111)": 0.687}}, "PBEsol": {"rho_lambda_1e-16_ohm_m2": 10.6, "mean_speed_1e5_m_s": 9.79, "ballistic_conductance_1e15_S_m2": {"(001)": 0.697, "(110)": 0.712, "(111)": 0.698}}, "LAK": {"rho_lambda_1e-16_ohm_m2": 10.7, "mean_speed_1e5_m_s": 10.6, "ballistic_conductance_1e15_S_m2": {"(001)": 0.692, "(110)": 0.707, "(111)": 0.691}}, "HSE06": {"rho_lambda_1e-16_ohm_m2": 10.6, "mean_speed_1e5_m_s": 11.6, "ballistic_conductance_1e15_S_m2": {"(001)": 0.695, "(110)": 0.711, "(111)": 0.696}}, "r²SCAN with spin–orbit coupling": {"rho_lambda_1e-16_ohm_m2": 12.3, "mean_speed_1e5_m_s": 8.67, "ballistic_conductance_1e15_S_m2": {"(001)": 0.608, "(110)": 0.613, "(111)": 0.599}}}, "at_0_K": {"Hall_coefficient_1e-10_m3_C": {"r²SCAN": {"equal_mean_free_paths": -0.219, "equal_relaxation_times": -2.43}}, "largest_change_of_a_component_with_finer_meshes_and_sheets_in_r²SCAN": {"equal_mean_free_paths": {"1e-10_m3_C": 0.004, "percent_of_the_largest_component": 1.9}, "equal_relaxation_times": {"1e-10_m3_C": 0.007, "percent_of_the_largest_component": 0.3}}}, "copper_calculated_likewise": {"Hall_coefficient_at_295_K_1e-10_m3_C": {"with_the_phonons'_scattering": {"r²SCAN": -0.399, "PBEsol": -0.389, "RPBE": -0.477}, "equal_mean_free_paths": {"r²SCAN": -0.357, "PBEsol": -0.358, "LAK": -0.35, "HSE06": -0.375}, "equal_relaxation_times": {"r²SCAN": -0.452, "PBEsol": -0.453, "LAK": -0.444, "HSE06": -0.472}}, "transverse_magnetoresistance_at_100_T_nm_percent": {"r²SCAN": 0.027, "PBEsol": 0.027, "LAK": 0.027, "HSE06": 0.028}}, "structure_in_r²SCAN": {"conventional_cell": {"lengths_A": [4.6934, 4.6934, 4.6934], "angles_deg": [90.0, 90.0, 90.0]}, "primitive_vectors_A": [[4.6934, 0.0, 0.0], [0.0, 4.6934, 0.0], [0.0, 0.0, 4.6934]], "fractional_sites": [["Lu", 0.0, 0.0, 0.0], ["Tl", 0.0, 0.5, 0.5], ["Tl", 0.5, 0.0, 0.5], ["Tl", 0.5, 0.5, 0.0]]}, "notes_on_the_results": {"doubts": ["In r²SCAN its bands' parts of the mean Hall coefficient for equal paths nearly cancel, so unequal scattering could change even its sign."]}, "run_times": ["r²SCAN relaxation of the crystal, with a search for lower electronic states, in our DFT code (4 atoms): 15 s on 32 vCPUs (AMD EPYC).", "r²SCAN Fermi sheets at 295 K, with their orbits in a magnetic field, in our DFT code, in which at least one calculation stopped for want of memory: 38 s on 16 vCPUs (Intel Xeon).", "r²SCAN Fermi sheets at 295 K, with their orbits in a magnetic field, in our DFT code (4 atoms): 35 s on 16 vCPUs (AMD EPYC).", "r²SCAN Fermi sheets at 0 K, with their orbits in a magnetic field, in our DFT code, 2 runs (4 atoms): 35 to 52 s each on 16 vCPUs (Intel Xeon).", "PBEsol Fermi sheets at 295 K, with their orbits in a magnetic field, in our DFT code, in which at least one calculation stopped for want of memory: 104 s on 16 vCPUs (Intel Xeon).", "PBEsol Fermi sheets at 295 K, with their orbits in a magnetic field, in our DFT code (4 atoms): 31 s on 16 vCPUs (Intel Xeon).", "LAK Fermi sheets at 295 K, with their orbits in a magnetic field, in our DFT code, in which at least one calculation stopped for want of memory: 46 s on 16 vCPUs (Intel Xeon).", "LAK Fermi sheets at 295 K, with their orbits in a magnetic field, in our DFT code (4 atoms): 34 s on 16 vCPUs (AMD EPYC).", "HSE06 Fermi sheets at 295 K, with their orbits in a magnetic field, in our DFT code, in which at least one calculation stopped for want of memory: 37 s on 16 vCPUs (AMD EPYC).", "HSE06 Fermi sheets at 295 K, with their orbits in a magnetic field, in our DFT code (4 atoms): 37 s on 16 vCPUs (Intel Xeon).", "r²SCAN with spin–orbit coupling Fermi sheets at 295 K, with their orbits in a magnetic field, in our DFT code, in which at least one calculation stopped for want of memory: 59 s on 16 vCPUs (Intel Xeon).", "r²SCAN with spin–orbit coupling Fermi sheets at 295 K, with their orbits in a magnetic field, in our DFT code (4 atoms): 52 s on 16 vCPUs (Intel Xeon).", "r²SCAN phonons and their Hall coefficient, in our DFT code (4 atoms): 641 s on 32 vCPUs (Intel Xeon).", "PBEsol relaxation of the crystal, with a search for lower electronic states, in our DFT code (4 atoms): 56 s on 32 vCPUs (Intel Xeon).", "PBEsol phonons and their Hall coefficient, in our DFT code (4 atoms): 198 s on 32 vCPUs (Intel Xeon).", "RPBE relaxation of the crystal, with a search for lower electronic states, in our DFT code (4 atoms): 20 s on 32 vCPUs (Intel Xeon).", "RPBE phonons and their Hall coefficient, in our DFT code (4 atoms): 697 s on 32 vCPUs (Intel Xeon).", "r²SCAN Fermi sheets at 295 K, for the sum over their triangles, in our DFT code (4 atoms): 26 s on 16 vCPUs (Intel Xeon).", "PBEsol Fermi sheets at 295 K, for the sum over their triangles, in our DFT code (4 atoms): 17 s on 16 vCPUs (AMD EPYC).", "LAK Fermi sheets at 295 K, for the sum over their triangles, in our DFT code (4 atoms): 38 s on 16 vCPUs (Intel Xeon).", "HSE06 Fermi sheets at 295 K, for the sum over their triangles, in our DFT code (4 atoms): 40 s on 16 vCPUs (AMD EPYC).", "r²SCAN with spin–orbit coupling Fermi sheets at 295 K, for the sum over their triangles, in our DFT code (4 atoms): 26 s on 16 vCPUs (AMD EPYC)."]}